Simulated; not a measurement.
{"formula": "Ba2Si5N8", "space_group": "Pmn2_1", "property": "point defect", "of": {"defect": "K on Ba's site", "site": ["Ba", "2a", 0, 0.1442, 0.3676]}, "method": {"name": "DD-RSH-CAM supercell at one k-point, with the atoms held where r²SCAN left them after a search in PBEsol, and corrected for its size", "program": "VASP 6.6.1, with our DFT code for the band gap and the permittivities, and pydefect 0.10.1 for the correction", "known_error": "Four deep acceptors' levels were 0.4 to 1.2 eV deeper than measured."}, "notes": ["Charges from +1 to −1 were calculated, in a supercell of 120 atoms whose images lie 11.7 Å apart. There, at one mean-value k-point, away from Γ, VASP relaxed nine defect structures with PBEsol, and then, with r²SCAN, the best at each charge that the defect held. A relaxation stops, often at its first step in the second functional, once it is predicted to gain under 4 meV more in the first or 8 meV in the second, and that gain is counted. One that runs out of steps may have up to 50 meV left. The size correction (after Kumagai and Oba) uses a static permittivity of 10.2 to 12.2 by axis. Of two sites it is on the one that is lowest at a charge of −1, by 0.04 eV in PBEsol. Its other charges were started only there, and on another site its levels may differ.", "Only the nearest neighbours are listed, so longer bonds may be left out.", "The remaining notes are on the crystal's structure and ground state.", "The gap in r²SCAN is typically 20 to 30% too narrow, by our tests."], "values": {"host_band_gap_eV": 4.91, "stable_charges": [0, -1], "further_charges_may_be_stable": true, "transition_levels": [{"charges": "0/-1", "above_valence_band_eV": 1.18, "below_conduction_band_eV": 3.73}]}, "structure": {"cell": {"a": 5.784, "b": 6.968, "c": 9.387}, "sites": [["Ba", "2a", 0, 0.1201, 0], ["Ba", "2a", 0, 0.1442, 0.3676], ["Si", "2a", 0, 0.5804, 0.9072], ["Si", "2a", 0, 0.6001, 0.4712], ["Si", "2a", 0, 0.9475, 0.6903], ["Si", "4b", 0.2493, 0.6639, 0.1887], ["N", "2a", 0, 0.4235, 0.6031], ["N", "2a", 0, 0.5818, 0.0973], ["N", "2a", 0, 0.8014, 0.8386], ["N", "2a", 0, 0.8242, 0.5327], ["N", "4b", 0.2383, 0.0947, 0.6982], ["N", "4b", 0.2469, 0.554, 0.3611]], "relaxed_in": "r²SCAN", "starting_structure": "a calculated one from the Materials Project"}, "ground_state": {"method": "r²SCAN", "program": "our DFT code", "energy_above_hull_meV_per_atom": 0, "magnetic_order": "none"}, "notes_on_the_results": {"notes": ["VASP then ran DD-RSH-CAM on two of the defect's structures and on the perfect cell, with the atoms held. Those are the states that were stable in r²SCAN or might become so, and the hybrid hasn't tested any other charge. The valence-band top is the perfect cell's highest level, moved by r²SCAN's step from its k-point to the true top, and the gap of 4.9 eV is DD-RSH-CAM's by our DFT code. DD-RSH-CAM's share of exact exchange falls from 100% at short range to 22% at long range, which is the inverse of the crystal's electronic permittivity, and is half way between at 0.3 Å.", "As the Fermi level rises through the gap, the defect's charge goes from 0 to −1. (0/−1) lies 1.18 eV above the valence-band top and 3.73 eV below the conduction-band bottom. No positive state was found to be stable in the gap (but no starting structure put a second hole into the first one's distortion).", "Counting from the valence-band top, the study from r²SCAN's energies, in HSE06's gap of 4.1 eV, has (0/−1) at 0.88 eV. That puts (0/−1) 3.25 eV below HSE06's conduction-band bottom. That study's energy at a charge of 0 isn't plain r²SCAN's, whose self-interaction tends to spread a carrier. The trapped hole's energy is taken from its orbital, as calculated in the same structure without that carrier.", "At a charge of −1, it has 8 N at 2.78 to 3.15 Å, 2 Si at 3.25 to 3.36 Å and 1 Ba at 3.33 Å, where Ba had 8 N at 2.72 to 3.19 Å, 2 Si at 3.32 Å and 1 Ba at 3.45 Å. At a charge of 0, with one unpaired electron and 86% of the atoms' spin on two N, it has 8 N at 2.79 to 3.13 Å and 3 Si at 3.22 to 3.39 Å, where Ba had 8 N at 2.72 to 3.19 Å and 3 Si at 3.32 to 3.40 Å.", "With self-interaction taken out, the study in r²SCAN traps a hole 0.88 eV from the valence-band top, at a charge of 0. Methods can differ by half an eV or more on such a carrier, even on one structure."]}, "run_times": {"this_property": ["Our DFT code, r²SCAN DFPT permittivity and Born charges with their ground state (30 atoms, 24 k-points, further k-points of its own for the field's response): 30 s on 16 vCPUs (AMD EPYC).", "Our DFT code, RPA@r²SCAN dielectric matrix at one q-point with its ground state (30 atoms, 2 k-points, 1,578 empty bands, 150 eV screening cutoff): 57 s on 16 vCPUs (AMD EPYC).", "Our DFT code, DD-RSH-CAM single point (30 atoms, 18 k-points): 99 s on 16 vCPUs (AMD EPYC).", "Our DFT code, DD-RSH-CAM's screened stand-in single point with band energies (30 atoms, 18 k-points, bands at 2 k-points): 1.9 min on 16 vCPUs (AMD EPYC).", "Our DFT code, r²SCAN single point (30 atoms, 24 k-points): 14 s on 4 vCPUs (AMD EPYC).", "Our DFT code, HSE06 single point with band energies (30 atoms, 18 k-points, bands at 2 k-points): 1.9 min on 16 vCPUs (AMD EPYC).", "Our DFT code, r²SCAN single point with band energies (30 atoms, 75 k-points, bands at 4 k-points): 9 s on 16 vCPUs (AMD EPYC).", "Our DFT code, r²SCAN DFPT Γ-point phonons, permittivity and Born charges with their ground state (30 atoms, 24 k-points, further k-points of its own for the field's response): 82 s on 16 vCPUs (AMD EPYC).", "pydefect, finite-size charge corrections, 18 runs: 3 to 5 s each on 4 vCPUs (AMD EPYC), summing to 67 s.", "Its runs, timed or not, include those on the perfect crystal, and the semilocal search for the defect's structures."]}}